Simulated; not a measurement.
{"formula": "Ca2PdCu3As4", "space_group": "P-4m2", "property": "orbital make-up of the electronic states", "method": {"name": "r²SCAN, with Löwdin's projections of the states", "program": "our DFT code", "known_error": "In our tests on 61 crystals, our DFT code and VASP agreed within 0.05 eV on a centre and 1 point on a share nine times in ten, but another choice of orbitals often changes a share by 10 to 60% of itself, and typically moves a centre by 0.1 eV, or by 0.3 for an early metal's d and 0.7 for a metal's p."}, "notes": ["Our DFT code projects the states on free atoms' orbitals, made orthogonal by Löwdin's method, and our own script averages over energy, so counts and shares are approximate.", "A shell's centre is the mean energy of the middle 80% of its filled states, over all its element's atoms, and its marks are the means around their 10% and 90% points. Its count includes its share of the bonds, so a formally empty shell has one too.", "Energies are from the Fermi level, and states are counted down to −12 eV, or −17 for As 4s and As 4p. A shell may have gaps between its marks, so its centre is a mean and needn't be a level. Weight in a distant band can pull a mark far out, and the centre too.", "Densities of states are of both spins, and are converged to about 5%, except beside narrow peaks and in dips. Those at the Fermi level are averaged over about 0.1 eV, so beside a steep edge they take in its tail.", "The rest of the states lies in shells that aren't named, such as most elements' outer s, or in no orbital, as between the atoms. Most metals' empty p shells aren't projected on, so their neighbours' counts and shares take in part of that weight.", "The empty d shell of Ca is projected on for the shares, and not for the counts.", "The d shell of Ca is wide enough to take in part of the neighbours' states, so its weight at the Fermi level can be too high."], "structure": {"cell": {"a": 4.23, "c": 10.04}, "sites": [["Ca", "2g", 0, 0.5, 0.2475], ["Pd", "1a", 0, 0, 0], ["Cu", "1b", 0.5, 0.5, 0], ["Cu", "2g", 0, 0.5, 0.6276], ["As", "1c", 0.5, 0.5, 0.5], ["As", "1d", 0, 0, 0.5], ["As", "2g", 0, 0.5, 0.8622]], "relaxed_in": "r²SCAN", "starting_structure": "a calculated one from the Alexandria database"}, "values": {"filled_shells": {"Pd 4d": {"electrons_per_atom": 9.4, "centre_eV": -3.26, "lower_mark_eV": -5.1, "upper_mark_eV": -1.2}, "Cu 3d": {"electrons_per_atom": 9.7, "centre_eV": -3.44, "lower_mark_eV": -4.7, "upper_mark_eV": -2.2}, "As 4s": {"electrons_per_atom": 1.8, "centre_eV": -11.37, "lower_mark_eV": -13.1, "upper_mark_eV": -4.9}, "As 4p": {"electrons_per_atom": 4.1, "centre_eV": -3.72, "lower_mark_eV": -6.2, "upper_mark_eV": -0.8}}, "states_at_the_fermi_level_per_eV_per_atom": 0.37, "mean_states_per_eV_per_atom_in_ranges_from_the_fermi_level": {"−1.5 to 0 eV": 0.48, "−0.3 to 0 eV": 0.38, "0 to 0.3 eV": 0.37, "0 to 1.5 eV": 0.21}, "shares_at_the_fermi_level_percent": {"As 4p": 53, "Cu 3d": 14, "Pd 4d": 13, "Ca 3d": 11, "As 4s": 3, "the rest": 7}, "states_at_the_fermi_level_per_eV_per_atom_of_its_element": {"Ca 3d": 0.2, "Pd 4d": 0.48, "Cu 3d": 0.17, "As 4s": 0.028, "As 4p": 0.49}}, "ground_state": {"method": "r²SCAN", "program": "our DFT code", "energy_above_hull_meV_per_atom": 63, "magnetic_order": "none"}, "notes_on_the_results": {"notes": ["Within 1.5 eV of the Fermi level the density of states, per eV and atom and averaged over about 0.1 eV, is highest (0.59) at −1.10 eV. Within 1.5 eV of the Fermi level it is lowest (0.10) at +1.20 eV."]}, "run_times": {"this_property": ["Our DFT code, r²SCAN single point with density of states, 2 runs (10 atoms, 324 k-points, 1,792-point k-mesh for the density of states): 29 to 40 s each on 16 vCPUs (AMD EPYC).", "Of these, the runs added for the analysis of the shells (methods run: r²SCAN) used 11 vCPU-minutes.", "Of these, the runs added for the analysis of the Fermi level (methods run: r²SCAN) used 7.7 vCPU-minutes.", "A calculation may also rest on runs that weren't added for it."]}}